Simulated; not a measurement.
{"formula": "Rb3LiPu2Se6", "space_group": "C2/m", "property": "electric field gradients and quadrupole couplings", "method": {"name": "r²SCAN+rVV10", "program": "dft", "known_error": "In our tests on 74 crystals, none a known magnet or with a U, 83 quadrupole couplings lay typically 10% from the measured ones, but small ones can be far off, and in four salts with nearly degenerate d orbitals Fe's Mössbauer splittings were mostly 1.6 to 3 times too large."}, "notes": ["The gradients are for atoms at rest. Vzz is the tensor's principal value of largest size. A coupling is the size of eQVzz/h, for the isotope's tabulated quadrupole moment Q (Stone, IAEA, INDC(NDS)-0833, 2021). A site's number counts its element's sites in the structure's order.", "Spin–orbit coupling is left out, which can move the gradients at and beside Pu. In our tests it moved some heavy elements' by next to nothing, and Bi's in Bi₂Se₃ by over half.", "The gradients are those of the magnetic state, whose order, uneven filling of the orbitals or slight distortion can give a site a gradient or an asymmetry that the structure's symmetry forbids. Where it makes a site's atoms differ, the largest is given. An NQR line leaves out the hyperfine field of that order, which would split it.", "The remaining notes are on the crystal's structure and ground state.", "A partly filled 5f shell has several states in r²SCAN, and a calculation can end in one that is up to 0.1 eV per atom above the lowest, with another gap and another ranking of the magnetic orders.", "r²SCAN puts the filled 5f levels of plutonium too high and the empty ones too low, so the real gap may be much wider than r²SCAN's.", "r²SCAN+rVV10 can choose the wrong magnetic order, or give one to a crystal that really has none."], "caution": "The crystal's structure or ground state is in some doubt; see the notes after the results.", "values": {"sites": {"Rb1": {"Vzz_1e21_V_per_m2": -5.59, "asymmetry": 0.03, "isotope": "87Rb", "quadrupole_coupling_size_MHz": 18.0, "highest_NQR_line_MHz": 9.02}, "Rb2": {"Vzz_1e21_V_per_m2": -5.39, "asymmetry": 0.0, "isotope": "87Rb", "quadrupole_coupling_size_MHz": 17.4, "highest_NQR_line_MHz": 8.7}, "Li": {"Vzz_1e21_V_per_m2": 0.036, "asymmetry": 0.32, "Vzz_axis": "at 67° to its shortest bond (to Se)", "isotope": "7Li", "quadrupole_coupling_size_MHz": 0.035, "highest_NQR_line_MHz": 0.018}, "Pu": {"Vzz_1e21_V_per_m2": null}, "Se1": {"Vzz_1e21_V_per_m2": 2.13, "asymmetry": 0.12}, "Se2": {"Vzz_1e21_V_per_m2": 2.49, "asymmetry": 0.15}}}, "structure": {"cell": {"a": 7.391, "b": 12.81, "c": 8.057, "beta": 107.61}, "sites": [["Rb", "2a", 0, 0, 0], ["Rb", "4g", 0, 0.3409, 0], ["Li", "2d", 0, 0.5, 0.5], ["Pu", "4h", 0, 0.1674, 0.5], ["Se", "4i", 0.2207, 0, 0.6865], ["Se", "8j", 0.236, 0.3277, 0.6924]], "relaxed_in": "r²SCAN+rVV10", "starting_structure": "a calculated one from the Alexandria database"}, "ground_state": {"method": "r²SCAN+rVV10", "program": "dft", "energy_above_hull_meV_per_atom": 45, "magnetic_order": "ferromagnetic", "kind_of_order_is_decided_in_this_method": false}, "notes_on_the_results": {"notes": ["In 10²¹ V/m², Vzz comes out as +20.2 (asymmetry 0.03) at Pu. That isn't given as a value, since the f shell may be partly filled, and this calculation can't be relied on for which of its orbitals are filled.", "The remaining notes are on the crystal's structure and ground state.", "The ground state's moments on plutonium are the spins alone, without the orbital moments that spin–orbit coupling brings. The real moments on plutonium, and their order, may be quite different, or they may vanish.", "The magnetic order is undecided, since the states that were compared may fill their orbitals differently."]}, "run_times": {"this_property": ["r²SCAN+rVV10 single point with electric field gradients (12 atoms, 108 k-points, spin-polarised): 90 s on 16 vCPUs (Intel Xeon)."]}}